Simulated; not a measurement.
{"step": "Cu(hfac)(vtms)* → Cu(hfac)* + vtms*", "covered_by": "H*, 25 in the cell, or 13.7 a nm²", "abbreviations": {"vtms": "vinyltrimethylsilane, SiC5H12", "hfac": "hexafluoroacetylacetonate, C5HO2F6"}, "face": "θ-CuAl₂(001)", "about": "Part of a network of reactions for the thermal atomic layer deposition of CuAl2 on itself. The slab was cut from the crystal at rev-vdW-DF2's lattice (a = 6.044, c = 4.870 Å), and is 7.1 Å thick, with its lowest 55% of atoms held and Al outermost. In rev-vdW-DF2 it had the lowest surface energy of 29 endings of 9 low-index faces that aren't polar, each in its smallest cell, at chemical potentials midway between those of the film's equilibria with its two neighbouring solids. In rev-vdW-DF2's tests of this slab with Cl, CO and an adatom, a finer k-mesh than the energies' moved an energy of adsorption by up to 0.07 eV (5.8%), a wider cell (where the site was the same) by 0.02 eV (1.8%), and more held layers by 0.10 eV (8.0%), where the percentages are of those energies' mean size. The film is taken to be this form of the crystal, though it may grow in another, or be amorphous.", "method": "Plane-wave PAW DFT in our DFT code. rev-vdW-DF2 made the structures and vibrations, from starts that learned potentials proposed, and r²SCAN+rVV10, optB88-vdW and RPBE are single points on those structures. optB88-vdW is close kin to rev-vdW-DF2, so their agreement shows little. RPBE has no dispersion, so it binds large fragments too weakly, to the slab and to each other. A star marks what is adsorbed. Energies are electronic, with no zero-point energy unless they say so. PET-MAD ran with D3 dispersion. The slab is Al80Cu30, with its lowest 60 atoms held, in a cell of 1.83 nm² by 27.5 Å, with a dipole correction. Its k-mesh is 2×2 shifted for structures and 3×3 for energies, which are extrapolated from a Gaussian smearing of 0.2 eV. Each energy had a search for lower electronic states. rev-vdW-DF2's also tested for a magnet, and the other methods have spin only where it found one. In a bond or a structure the slab's atoms are marked (s) and the layer's (l), and z is from the slab's highest atom under the layer alone. Atoms count as bonded within 1.22 times the sum of their covalent radii plus 0.1 Å, and hollows of different stacking aren't told apart. Wavenumbers are with the slab held still, so by the reduced mass the stretch of a bond to one of its atoms is too low, by up to about half where that atom is much the lighter. The layer is held still too, so the stretch of a heavy atom's bond to one of its light atoms can be several times too low. The layer's copies are spectators, and whatever the equation names is added to them. Every structure has that same count, which stay whole on the slab but are arranged anew, and its energy is taken against the layer alone, as its own search arranged it, which needn't be the lowest way. What is added can squeeze the spectators into the rest of a small cell, which can cost more than on a wide face at this coverage. Only a metal atom that is added, bare or in a complex, may bond to spectators, and not if one of its ligands is their like. Any other bond to one counts as another species, and so as another step. Whether such a layer would form, or last at a process's temperature, isn't tested here. Each reactant and product is at its lowest found, in a cell of its own with the whole layer. But Cu(hfac)(vtms)* was sought by landing the free molecule, so a lower form may lie behind a barrier. A path may pass through such a form, and the values still count from the given one.", "the_layer_alone_in_rev-vdW-DF2": {"copies_by_their_bonds": {"H to 2 Al": 12, "H to 1 Al": 11, "H to 1 Al and 1 Cu": 2}, "copies_under_a_slab_atom": 1, "it_rebuilds_the_face": "It moves atoms of the slab by up to about 1.4 Å."}, "search": "The learned potential PET-MAD began 32 scans, tried tops in 80 further arrangements of the spectators, and refined the lowest. Another search began from a low pose of Cu(hfac)(vtms)* that DFT had relaxed. DFT tried only the lowest few paths, and a lower one may exist. Moves between sites, of the spectators too, are taken to be faster than the step.", "known_errors": ["Against 15 barriers of small molecules on Ru, Rh, Ir and NiAl, derived from measurements (three are those of functionals that match molecular beams, one of them RPBE), the mean absolute error was 0.41 eV (46% of the mean size) in rev-vdW-DF2, 0.50 (55%) in r²SCAN+rVV10, 0.35 (39%) in optB88-vdW and 0.16 (18%) in RPBE. On average rev-vdW-DF2 put the 7 from the gas 0.56 eV (77%) too low, the 5 splittings on the surface 0.29 eV (31%) too low and the 3 recombinations 0.28 eV (22%) too high. In rev-vdW-DF2, 29 differences between them of over 0.2 eV (0.87 on average) were 58% off, and 86% had the right sign. So rev-vdW-DF2 missed our pass mark (0.2 eV and 25%, with differences under 50% off and 85% right in sign). RPBE met it. Trends between faces are barely tested. No measured case had a halogen, a precursor or a large ligand, or was on Mo or a silicide.", "In all 26 whole reactions that were checked against tabulated enthalpies (of metal halides, carbonyls and RuO₄), all four methods put the way from the gaseous precursor to the film too far uphill, by a mean 1.6 to 1.9 eV a molecule (47% to 57% of the mean size). Their spread doesn't show this error, and how it's shared among the steps is unknown.", "That check is of clean faces. Among spectators only two values were checked, water's binding among O on Ru and CO's barrier to burning among O on Rh (with 0.44 of a layer, against the measured 0.5), and the mean absolute error was 0.18 eV (20% of the mean size) in rev-vdW-DF2, 0.33 (37%) in r²SCAN+rVV10, 0.18 (21%) in optB88-vdW and 0.27 (30%) in RPBE. These are too few for a pass.", "A lower arrangement may exist. A fragment that is no step's reactant has seldom had such a start.", "Of 161 random states and tops on covered faces, a search twice as long from another seed found one lower by over 0.1 eV for 29 (18%), by 1.12 eV at most, and only a higher one for 25. It found one for 1 of the 2 that had none.", "In 14 random cases with no spin in the narrower cells, VASP's r²SCAN+rVV10 gave the saddles' heights over their two ends within 0.008 eV of this program's on average (1.0% of their mean size), and 0.04 eV at worst."], "outcome": "On the lowest proposed path DFT couldn't converge this step's saddle, so the barrier is only an estimate, which may be too high or too low. The top is no stationary point: DFT relaxed it with its reacting coordinates held where PET-MAD's path was highest, and with springs on any other bond within the adsorbate that was about to part. ", "entrance": "PET-MAD pressed the molecule through the layer onto the slab and lifted it off in several ways, and DFT relaxed only the highest point of the lowest one or two, with the height of its centre held and springs that keep its bonds from stretching far, which can raise it. A point whose layer then moved by over 0.8 Å is passed over, so the easiest way in may be lower. It lay 3.7 Å from the slab, and at -0.51 eV against the free molecule in rev-vdW-DF2. So no clear barrier over the gas was seen, but the potential may hide one further in. The layer moved by up to 0.4 Å in that relaxation, so a point further in may lie higher.", "in_rev-vdW-DF2": {"apart": {"Cu(hfac)(vtms)*": "Cu to 3 Al; O to 1 Al; C to 1 Al; O to 2 Al"}, "at_the_top": {"bonds_to_the_slab_Å": {"Cu1–Al(s)": [2.41, 2.45, 2.67, 2.83], "O20–Al(s)": [1.84], "C21–Al(s)": [2.1], "O25–Al(s)": [1.89]}, "own_bonds_Å": {"C2–C5": 1.34, "C5–Si7": 1.87, "Si7–C8": 1.88, "Si7–C12": 1.88, "Si7–C16": 1.88, "Cu1–O20": 2.1, "O20–C21": 1.47, "C21–C22": 1.5, "C22–C24": 1.34, "C24–O25": 1.37, "C24–C26": 1.52, "C26–F27": 1.36, "C26–F28": 1.35, "C26–F29": 1.35, "C21–C30": 1.53, "C30–F31": 1.36, "C30–F32": 1.36, "C30–F33": 1.36}, "bader_charge_e": -2.78, "bader_charges_e": {"Cu1": -0.34, "C2": -0.06, "C5": -0.71, "Si7": 2.8, "C8": -0.7, "C12": -0.7, "C16": -0.68, "O20": -1.24, "C21": -0.07, "C22": 0.02, "C24": 0.49, "O25": -1.44, "C26": 1.77, "F27": -0.63, "F28": -0.62, "F29": -0.62, "C30": 1.7, "F31": -0.62, "F32": -0.63, "F33": -0.65}, "work_function_eV": {"the_layer_alone": 5.19, "with_it": 4.95}, "wavenumbers_cm-1": "12 34 38 40 41 45 46 51 56 58 61 93 93 114 122 135 147 151 152 155 167 169 176 177 202 214 218 224 246 263 280 312 348 382 403 419 464 475 501 508 525 550 568 593 633 654 662 664 677 680 684 702 740 753 808 823 827 832 847 888 908 952 995 1011 1018 1070 1073 1081 1099 1128 1184 1229 1235 1239 1244 1259 1297 1390 1396 1398 1401 1410 1413 1419 1600 1649 2907 2933 2942 2979 2983 2998 3006 3010 3013 3014 3020 3082 3101", "to_the_nearest_spectators_Å": ["Cu1–H(l) 1.72", "F33–H(l) 2.28", "H4–H(l) 2.31"]}}, "notes": ["Cu(hfac)(vtms)* is bound differently on the clean face (Cu to 3 Al; O to 1 Al (×2); C to 1 Al), so the two faces' values are of unlike states.", "The clean face's top is no saddle."], "doubts": ["Some of these results are doubtful; see the notes after them."], "notes_on_the_results": {"doubts": ["Cu(hfac)(vtms)*, with the layer, moves an atom of the slab by about 1.41 Å, so it doesn't simply lie on the face as that was cut.", "On PET-MAD 12 of 112 starts of Cu(hfac)(vtms)* broke up, so it may split where it reaches the slab, as most of those starts put it in a ready hole in the layer. Its state is only the lowest that stayed whole.", "On PET-MAD 40 of 112 starts of Cu(hfac)(vtms)* on the clean face broke up, so it may split as it lands. Its state is only the lowest that stayed whole.", "The top, with the layer, moves an atom of the slab by about 1.39 Å, so it doesn't simply lie on the face as that was cut.", "Another path has a saddle in rev-vdW-DF2, at +0.56 eV from this top."]}, "run_times": ["a search for a fragment's layers with the learned potential PET-MAD (153 atoms): 3,264 s on 16 vCPUs (AMD EPYC).", "anneals by molecular dynamics, and relaxations with a learned potential, and not DFT (135 atoms): 103 s on one shared H100.", "relaxations with a learned potential, and not DFT (135 atoms): 2 s on one shared H100.", "rev-vdW-DF2 relaxation of a slab in our DFT code, 5 runs (135 atoms): 84 to 272 s each on 16 vCPUs (AMD EPYC, Intel Xeon).", "rev-vdW-DF2 single point on a slab in our DFT code, with a search for lower electronic states, 4 runs (135 to 168 atoms): 34 to 386 s each on 16 vCPUs (AMD EPYC, Intel Xeon).", "a search for a fragment's poses with the learned potential PET-MAD (143 atoms): 3,573 s on 16 vCPUs (AMD EPYC).", "a search for a step's saddles with the learned potential PET-MAD, 3 runs (143 to 168 atoms): 3,301 to 4,253 s each on 16 vCPUs (AMD EPYC).", "a search for a fragment's poses among spectators with the learned potential PET-MAD (168 atoms): 5,455 s on 16 vCPUs (Intel Xeon).", "rev-vdW-DF2 search for a saddle and its ends in our DFT code, with the learned potential PET-MAD choosing the steps, 2 runs (168 atoms): 883 to 1,326 s each on 16 vCPUs (AMD EPYC).", "r²SCAN+rVV10 single point on a slab in our DFT code, with a search for lower electronic states, 2 runs (135 to 168 atoms): 271 to 590 s each on 16 vCPUs (Intel Xeon).", "optB88-vdW single point on a slab in our DFT code, with a search for lower electronic states, 2 runs (135 to 168 atoms): 113 to 224 s each on 16 vCPUs (AMD EPYC, Intel Xeon).", "RPBE single point on a slab in our DFT code, with a search for lower electronic states, 2 runs (135 to 168 atoms): 71 to 101 s each on 16 vCPUs (AMD EPYC).", "rev-vdW-DF2 force constants of an adsorbate by finite differences in our DFT code, 6 runs (168 atoms): 737 to 1,528 s each on 16 vCPUs (AMD EPYC, Intel Xeon)."]}